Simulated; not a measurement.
{"molecule": "In(O2CH)2", "what": "The cross section and rate for the ionisation of bis(formato)indium by electrons, with its polarisability, in the gas", "formula": "C2H2InO4", "ligands": {"O2CH": "formato"}, "about": "Each species is calculated as one molecule in vacuum, in its lowest form found. Molecules are chosen to fill series, and some have never been made.", "series": ["The ions of M(O2CH)2, in the gas", "The ions of InX2, in the gas", "The ions of InMe₂₋ₙ(O2CH)ₙ, in the gas", "The ions of In(O2CH)ₙ, in the gas"], "method": {"structure": "The lowest form found of the neutral, a doublet, from starts that the learned potential OrbMol-v2 proposed. It was relaxed in ωB97X-D3(BJ), in PySCF.", "cross_section": "The binary-encounter-Bethe (BEB) model of Kim and Rudd (Phys. Rev. A 50, 3954), a formula with no fitted constant, on the binding and kinetic energies of Hartree–Fock orbitals from PySCF 2.15.1. Those are in def2-TZVP. The level with the largest share (99%) of the orbital that ωB97X-D3(BJ)'s ion lacks is moved to ωB97M-V's vertical ionisation energy, as is any that lies above that, and the others keep Hartree–Fock's energies, which are often too deep. The rates depend strongly on those levels, so they're rougher than the peak. It's the total over all the ions that a collision gives, but leaves out excitation followed by autoionisation. Orbitals of like energies are listed together. Atoms beyond Ne have that basis uncontracted, and SBKJC core potentials, after Huo and Kim (Chem. Phys. Lett. 319, 576). Ionisation from those cores is left out.", "on_G₀W₀'s_levels": "The same sum, on ωB97X-D3(BJ)'s orbitals in that basis, with their binding energies from PySCF's G₀W₀ (density-fitted, by analytic continuation), and with no level moved. Each estimates a band of the photoelectron spectrum, without spin–orbit coupling, though beyond about 20 eV a real band often breaks up into satellites. Levels that DFT puts deeper than 40 eV only keep DFT's energies, and are marked so. A level's make-up is Löwdin's, in the free atoms' orbitals. Each spin has levels of its own, which only roughly stand for the ion's multiplets.", "dipole_and_polarisability": "ωB97M-V without its VV10 term, in PySCF, with all electrons in x2c-TZVPPall and diffuse functions. The polarisability is the electronic part alone, from the dipole in small static fields."}, "checks_against_measurements": ["On 13 measured peak cross sections of main-group molecules (etchants, CO2 and halides of Si, Ga, Ge and Sn), BEB on Hartree–Fock's levels is off by a mean of 1.54 Å² (20.6%), and it misses the limits that were set beforehand (20% in values, 50% in their differences, and 85% of those with the right sign). Its mean signed error is -9.8%, and its largest is 3.71 Å². Its differences between related molecules are 38% off, and 10 of the 11 that are clearly not zero have the right sign. On those 13, BEB on G₀W₀'s levels is off by 22.7%, and misses the limits too. On 7 more (alcohols, oxides of nitrogen and C2H2), which are too few to judge, the two are off by 12.5% and 20.6%, or 16.1% and 19.5% with a rough value for SiMe4.", "The rates, and the cross sections away from the peak, aren't checked.", "On 240 measured photoelectron bands up to 20 eV, of 50 small closed-shell molecules with no metal (matched in order), G₀W₀ is off by a mean of 0.24 eV (1.6%) and at most 1.0 eV, which passes the limit of 3% that was set beforehand. On 58 measured first bands of closed shells, many with heavy atoms, G₀W₀ is off by a mean of 0.15 eV (1.3%) and at most 0.5 eV, which passes the limit of 3% that was set beforehand. Radicals' aren't checked.", "On 16 measured polarisabilities (of hydrides, halides, three metallocenes and OsO4), ωB97M-V is off by a mean of 0.31 Å³ (3.6%), which passes the limit of 6% that was set beforehand, as do its trends. It had no case like this one, so this counts as unchecked."], "vertical_ionisation_energy_eV": {"ωB97M-V": 8.65, "PBE0-D3(BJ)": 8.59, "r²SCAN-D4": 8.55, "B2GP-PLYP-D3(BJ)": 8.63, "CCSD(T)": 8.65}, "Hartree–Fock_orbitals_[binding_eV,kinetic_eV,electrons]": [[9.3, 29.7, 1, "moved to the ionisation energy"], [12.9, 62.8, 5], [13.1, 56.1, 1], [13.3, 67.4, 2], [13.6, 61.6, 2], [14.6, 47.0, 1], [15.3, 42.7, 1], [17.1, 47.4, 4], [18.0, 65.3, 2], [18.4, 61.4, 2], [19.5, 57.0, 4], [22.9, 49.9, 3], [23.2, 47.5, 1], [28.9, 122.1, 10], [36.5, 77.3, 4], [39.7, 67.6, 4], [98.3, 89.6, 6], [145.5, 59.7, 2], [310.0, 436.1, 4], [559.8, 794.4, 8]], "BEB_cross_section_Å²": {"10 eV": 0.134, "12 eV": 0.33, "15 eV": 0.997, "20 eV": 2.84, "30 eV": 6.36, "50 eV": 10.2, "70 eV": 11.6, "100 eV": 12.1, "200 eV": 10.6, "500 eV": 6.78, "1000 eV": 4.27}, "its_peak": {"eV": 98, "Å²": 12.1}, "BEB_rate_coefficient_for_Maxwellian_electrons_m³_per_s": {"kT = 2 eV": {"value": 2.1e-16, "with_the_methods'_highest_and_lowest_ionisation_energies": [2.1e-16, 2.2e-16]}, "kT = 3 eV": {"value": 1.6e-15, "with_the_methods'_highest_and_lowest_ionisation_energies": [1.6e-15, 1.6e-15]}, "kT = 5 eV": {"value": 1.1e-14, "with_the_methods'_highest_and_lowest_ionisation_energies": [1.1e-14, 1.1e-14]}, "kT = 10 eV": {"value": 6.4e-14, "with_the_methods'_highest_and_lowest_ionisation_energies": [6.4e-14, 6.5e-14]}}, "on_G₀W₀'s_levels": {"G₀W₀_levels_[binding_eV,kinetic_eV,electrons,make-up]": [[8.8, 35.9, 1, "41% In 5s, 25% O 2p"], [11.3, 70.1, 1, "97% O 2p"], [11.6, 66.8, 4, "98% O 2p"], [11.8, 63.5, 4, "92% O 2p"], [12.2, 58.3, 1, "72% O 2p"], [13.6, 44.9, 1, "47% O 2p, 26% In 5s"], [14.2, 41.2, 1, "39% O 2p, 35% In 5s"], [15.5, 48.4, 3, "61% O 2p, 35% C 2p"], [15.6, 53.0, 1, "64% O 2p, 29% C 2p"], [16.0, 63.6, 2, "70% O 2p"], [16.4, 62.6, 2, "70% O 2p"], [17.2, 60.7, 4, "59% O 2p"], [20.4, 50.3, 2, "24% C 2p, 20% O 2p"], [20.7, 45.6, 2, "24% O 2p, 24% C 2p"], [25.3, 120.2, 10, "98% In 4d"], [30.8, 78.7, 4, "67% O 2s, 27% C 2p"], [33.8, 68.0, 4, "54% O 2s, 24% C 2s"], [85.8, 89.8, 6, "100% In 4p", "DFT's"], [128.9, 60.4, 2, "100% In 4s", "DFT's"], [283.4, 435.5, 4, "99% C 1s", "DFT's"], [523.4, 793.8, 8, "100% O 1s", "DFT's"]], "BEB_cross_section_Å²": {"10 eV": 0.0967, "12 eV": 0.345, "15 eV": 1.49, "20 eV": 3.95, "30 eV": 8.11, "50 eV": 12.4, "70 eV": 13.9, "100 eV": 14.2, "200 eV": 12.3, "500 eV": 7.8, "1000 eV": 4.89}, "its_peak": {"eV": 94, "Å²": 14.3}, "BEB_rate_coefficient_for_Maxwellian_electrons_m³_per_s": {"kT = 2 eV": 2.6e-16, "kT = 3 eV": 2.1e-15, "kT = 5 eV": 1.5e-14, "kT = 10 eV": 8.2e-14}, "agreement": "Its first level, at 8.84 eV, is 2% above ωB97M-V's vertical ionisation energy. Its peak is 18% above that on Hartree–Fock's levels, and its rate at kT = 3 eV is 34% above theirs."}, "in_ωB97M-V": {"dipole_moment_D": 0.55, "mean_polarisability_Å³": 10.7}, "atoms_in_ωB97X-D3(BJ)_Å": "In 0.000 0.000 0.000; O -0.191 -1.902 1.250; C -1.419 -1.666 1.353; O -1.954 -0.659 0.806; H -2.053 -2.349 1.934; O 0.965 1.169 1.614; C 0.353 2.217 1.257; O -0.433 2.225 0.279; H 0.518 3.142 1.826", "run_times": ["ωB97X-D3(BJ) relaxations of a neutral species, with its vibrations, and its single points in four functionals and with spin–orbit coupling, and its ions at that structure, its Hartree–Fock orbitals and its dipole in small fields, in PySCF (9 atoms): 846 s on 8 vCPUs (AMD EPYC).", "ωB97X-D3(BJ) single points of a neutral and its cation, with the neutral's Hartree–Fock orbitals and G0W0 levels, in PySCF (9 atoms): 85 s on 4 vCPUs (AMD EPYC)."]}